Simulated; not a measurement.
{"formula": "CsZn3F9", "space_group": "P6/mmm", "property": "orbital make-up of the electronic states", "method": {"name": "r²SCAN, with Löwdin's projections of the states", "program": "our DFT code", "known_error": "In our tests on 61 crystals, our DFT code and VASP agreed within 0.05 eV on a centre and 1 point on a share nine times in ten, but another choice of orbitals often changes a share by 10 to 60% of itself, and typically moves a centre by 0.1 eV, or by 0.3 for an early metal's d and 0.7 for a metal's p."}, "notes": ["Our DFT code projects the states on free atoms' orbitals, made orthogonal by Löwdin's method, and our own script averages over energy, so counts and shares are approximate.", "A shell's centre is the mean energy of the middle 80% of its filled states, over all its element's atoms, and its marks are the means around their 10% and 90% points. Its count includes its share of the bonds, so a formally empty shell has one too.", "What a shell has below the lowest energy that is counted, as in the 2s bands of N, O and F, is left out, so its count can be short.", "In our tests against measurement (in arXiv:1505.05245 and arXiv:2007.11150), r²SCAN put the d states of Zn and Cd 1.6 to 3.2 eV too high.", "Energies are from the Fermi level, and states are counted down to −12 eV, or −17 for Cs 5p and Zn 3d. A shell may have gaps between its marks, so its centre is a mean and needn't be a level. Weight in a distant band can pull a mark far out, and the centre too.", "Densities of states are of both spins, and are converged to about 5%, except beside narrow peaks and in dips. Those at the Fermi level are averaged over about 0.1 eV, so beside a steep edge they take in its tail.", "The empty d shell of Cs isn't projected on, though those of Ca, Sr and Ba are. So the other atoms' figures take in part of that weight, and can read up to about a fifth higher than they would beside one of those three.", "The rest of the states lies in shells that aren't named, such as most elements' outer s, or in no orbital, as between the atoms. Most metals' empty p shells aren't projected on, so their neighbours' counts and shares take in part of that weight.", "These states are calculated without spin–orbit coupling, which would split Cs 5p."], "caution": "The crystal's structure or ground state is in some doubt; see the notes after the results.", "values": {"filled_shells": {"Cs 5p": {"electrons_per_atom": 6.0, "centre_eV": -4.61, "lower_mark_eV": -5.3, "upper_mark_eV": -3.6}, "Zn 3d": {"electrons_per_atom": 9.7, "centre_eV": -4.21, "lower_mark_eV": -5.6, "upper_mark_eV": -1.5}, "F 2p": {"electrons_per_atom": 5.7, "centre_eV": -2.1, "lower_mark_eV": -5.1, "upper_mark_eV": -0.8}}, "states_at_the_fermi_level_per_eV_per_atom": 0.36, "mean_states_per_eV_per_atom_in_ranges_from_the_fermi_level": {"−1.5 to 0 eV": 1.25, "−0.3 to 0 eV": 0.38, "0 to 0.3 eV": 0.37, "0 to 1.5 eV": 0.1}, "shares_at_the_fermi_level_percent": {"F 2p": 67, "Zn 3d": 31, "the rest": 1}, "states_at_the_fermi_level_per_eV_per_atom_of_its_element": {"Zn 3d": 0.5, "F 2p": 0.35}}, "structure": {"cell": {"a": 7.399, "c": 3.862}, "sites": [["Cs", "1a", 0, 0, 0], ["Zn", "3g", 0.5, 0, 0.5], ["F", "3f", 0.5, 0, 0], ["F", "6m", 0.2042, 0.4084, 0.5]], "relaxed_in": "r²SCAN", "starting_structure": "a calculated one from the Alexandria database"}, "ground_state": {"method": "r²SCAN", "program": "our DFT code", "energy_above_hull_meV_per_atom": 21, "magnetic_order": "none"}, "notes_on_the_results": {"notes": ["Within 1.5 eV of the Fermi level the density of states, per eV and atom and averaged over about 0.1 eV, is highest (2.36) at −1.05 eV. It stays above half of that from −1.93 to −0.68 eV, which reaches beyond those 1.5 eV. Within 1.5 eV of the Fermi level it is lowest (0.000) at the upper end of that range.", "The remaining notes are on the crystal's structure and ground state.", "By the formula's charges, its anions' p bands have holes, which r²SCAN tends to spread too far. A real crystal would probably trap those, on single anions or between two, and so have a gap."]}, "run_times": {"this_property": ["Our DFT code, r²SCAN single point with density of states (13 atoms, 324 k-points, 1,700-point k-mesh for the density of states): 11 s on 16 vCPUs (AMD EPYC)."]}}